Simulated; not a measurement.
{"formula": "ZrMoO5", "space_group": "C2/c", "property": "Seebeck coefficient against doping and temperature", "of": {"carriers": "electrons"}, "method": {"name": "Boltzmann equation at a constant relaxation time, on r²SCAN's bands with spin–orbit coupling", "program": "The DFT code and BoltzTraP2 26.3.1", "known_error": "In our only tests with gaps over 1 eV in r²SCAN, on three oxides and TiCoSb, whose gaps reach 2.2 eV, it fell short of all 14 measured coefficients, typically by a third."}, "notes": ["BoltzTraP2 interpolated the bands from 521 k-points that symmetry leaves distinct, and misses further points near the edges by about 1 meV.", "Each mass is that of one parabolic band with as many electrons and the same conductivity or Seebeck coefficient.", "The values without an axis are for grains of all orientations side by side. In so low a symmetry the axes are the conductivity's principal ones, which are found anew at each doping and temperature.", "While one sign of carrier conducts, the coefficient depends on how the relaxation time changes with energy, and not on its length. The second set of values has scattering in proportion to the density of states, which in doped crystals missed measurements by more, nearly always falling short, and sometimes had the wrong sign.", "Doping only moves the Fermi level in the static crystal's bands, which is crude at 10²¹ per cm³. Phonon drag and polarons are left out, and whether the crystal can be so doped or so heated isn't calculated.", "The remaining notes are on the crystal's structure and ground state.", "The gap in r²SCAN is typically 20 to 30% too narrow, by our tests."], "structure": {"cell": {"a": 8.261, "b": 8.178, "c": 7.812, "beta": 119.01}, "sites": [["Zr", "4a", 0, 0, 0], ["Mo", "4e", 0, 0.385, 0.25], ["O", "4e", 0, 0.9515, 0.25], ["O", "8f", -0.0128, 0.2568, 0.062], ["O", "8f", 0.2016, 0.5059, 0.3435]], "relaxed_in": "r²SCAN", "starting_structure": "a calculated one from the Alexandria database"}, "values": {"net_doping_per_cm3": [1e+18, 1e+19, 1e+20, 1e+21], "seebeck_coefficient_microvolt_per_K": {"300 K": [-536, -340, -162, -64], "600 K": [-649, -451, -261, -108], "900 K": [-712, -513, -318, -140]}, "seebeck_coefficient_with_scattering_by_density_of_states_microvolt_per_K": {"300 K": [-473, -278, -105, -3], "600 K": [-567, -370, -179, -26], "900 K": [-628, -430, -235, -60]}, "seebeck_coefficient_by_axis_microvolt_per_K": {"best conducting": {"300 K": [-540, -343, -165, -70], "600 K": [-656, -458, -268, -114], "900 K": [-717, -519, -324, -144]}, "second": {"300 K": [-532, -336, -155, -36], "600 K": [-628, -430, -238, -80], "900 K": [-689, -491, -296, -122]}, "third": {"300 K": [-530, -334, -158, -71], "600 K": [-650, -453, -264, -113], "900 K": [-716, -518, -323, -145]}}, "conductivity_over_relaxation_time_1e18_per_ohm_m_s": {"300 K": [0.022, 0.22, 2.1, 17], "600 K": [0.019, 0.19, 1.8, 14], "900 K": [0.014, 0.14, 1.4, 11]}, "conductivity_over_relaxation_time_by_axis_1e18_per_ohm_m_s": {"best conducting": {"300 K": [0.04, 0.4, 3.9, 33], "600 K": [0.035, 0.35, 3.4, 28], "900 K": [0.028, 0.28, 2.7, 22]}, "second": {"300 K": [0.016, 0.16, 1.5, 9.2], "600 K": [0.012, 0.12, 1.2, 7.4], "900 K": [0.0086, 0.086, 0.82, 5.8]}, "third": {"300 K": [0.01, 0.1, 0.96, 7.8], "600 K": [0.0086, 0.085, 0.82, 6.6], "900 K": [0.0067, 0.067, 0.65, 5.3]}}, "fermi_level_above_the_conduction_band_bottom_eV": {"300 K": [-0.1, -0.03, 0.04, 0.19], "600 K": [-0.26, -0.14, -0.01, 0.17], "900 K": [-0.45, -0.27, -0.09, 0.12]}, "conductivity_mass_in_electron_masses": {"300 K": [1.3, 1.3, 1.3, 1.7], "600 K": [1.5, 1.5, 1.6, 2.0], "900 K": [2.0, 2.0, 2.0, 2.5]}, "seebeck_mass_in_electron_masses": {"300 K": [1.4, 1.4, 1.5, 2.2], "600 K": [1.7, 1.7, 1.7, 2.0], "900 K": [1.8, 1.8, 1.8, 1.9]}, "highest_power_factor_over_relaxation_time_1e10_W_per_m_K2_s": {"300 K": 6.9, "600 K": 18, "900 K": 23}, "doping_at_that_power_factor_per_cm3": {"300 K": 8e+20, "600 K": 6e+20, "900 K": 6e+20}, "seebeck_coefficient_at_that_power_factor_microvolt_per_K": {"300 K": -72, "600 K": -141, "900 K": -174}, "with_a_coefficient_of_at_least_100_microvolt_per_K": {"highest_power_factor_over_relaxation_time_1e10_W_per_m_K2_s": {"300 K": 6.2}, "doping_at_that_power_factor_per_cm3": {"300 K": 3e+20}, "seebeck_coefficient_at_that_power_factor_microvolt_per_K": {"300 K": -100}}, "gap_of_these_bands_eV": 2.49}, "ground_state": {"method": "r²SCAN", "program": "dft", "energy_above_hull_meV_per_atom": 88, "magnetic_order": "none"}, "notes_on_the_results": {"notes": ["The bands have a gap of 2.49 eV, against a gap of 2.49 eV without spin–orbit coupling.", "Within 0.3 eV of their bottom, the conduction bands have minima at Γ (one valley), at the zone-boundary point k = (0, 1, 0) (one valley, 0.14 eV higher) and at the zone-boundary point k = (0.5, 0.5, 0) (2 valleys, 0.29 eV higher). Here k is in the reciprocal axes of the conventional cell. Valleys with a barrier of under 15 meV between them count as one.", "The highest power factor is sought among the dopings of 10¹⁷ to 10²¹ per cm³ that give the coefficient the carriers' own sign, and leave the Fermi level within 0.5 eV of the gap. At 300 K its coefficient is under 100 μV/K in size, so the carriers' own conduction of heat would leave a poor thermoelectric."]}, "run_times": {"this_property": ["r²SCAN+SOC single point with band energies, 3 runs (14 atoms, 45 k-points): from 14 s (bands at 54 k-points) to 54 s (bands at 262 k-points) on 16 vCPUs (AMD EPYC), summing to 1.8 min.", "BoltzTraP2, band interpolation and Boltzmann transport (14 atoms, 9 bands, 521 irreducible k-points): 5 s on 4 vCPUs (AMD EPYC).", "BoltzTraP2, band interpolation and search for valleys (14 atoms, 9 bands, 521 irreducible k-points): 3 s on 4 vCPUs (AMD EPYC).", "Together these used 30 vCPU-minutes."]}}